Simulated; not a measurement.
{"formula": "KInS2", "space_group": "C2/c", "property": "an insulator's optical gap, which is its quasiparticle gap less the exciton's binding", "method": {"name": "G₀W₀ with the Bethe–Salpeter equation, starting from the crystal as relaxed in r²SCAN+rVV10", "program": "dft", "as_run": ["Optical gap by G₀W₀ and the Bethe–Salpeter equation, in the DFT code, from r²SCAN's states on its structure from r²SCAN+rVV10. Spin–orbit coupling, phonons and the ions' screening are left out."], "by_quantity": ["optical gap: G₀W₀ and the Bethe–Salpeter equation, for the lowest exciton, which may be dark or indirect"], "in_general": "The lowest singlet exciton's binding energy is taken off G₀W₀'s gap from r²SCAN, which copper can make 1 eV too low. Spin–orbit coupling, phonons and the ions' screening are left out. The result missed 45 measured optical gaps above 3 eV by 0.4 eV on average, against HSE06's 0.8. It was 0.3 eV too high in d⁰ and f⁰ oxides under 5 eV, probably partly because our basis is incomplete, and averaged 0.3 too low above 5 eV. The DFT code calculates the quasiparticle levels and solves the equation. Our own scripts extrapolate both in k-points and basis, subtract the binding from the gap, and use the Wannier–Mott formula for an exciton that is too wide.", "caveats": ["No parameter was fitted to measurement, but r²SCAN is G₀W₀'s usual start here because it came nearest to measured gaps in tests, which may have included this crystal."]}, "notes": ["Optical gap by G₀W₀ and the Bethe–Salpeter equation, in the DFT code, from r²SCAN's states on its structure from r²SCAN+rVV10. Spin–orbit coupling, phonons and the ions' screening are left out."], "values": {"optical_gap_by_G₀W₀_and_the_Bethe–Salpeter_equation_in_eV": 3.63, "energy_of_the_lowest_direct_exciton_by_G₀W₀_and_the_Bethe–Salpeter_equation_in_eV": 3.63, "excess_of_the_least_direct_gap_over_the_band_gap_by_G₀W₀_before_the_exciton_in_eV": 0, "binding_energy_of_the_exciton_that_the_optical_gap_counts_in_eV": 0.28, "band_gap_by_G₀W₀_before_the_exciton_in_eV": 3.91, "is_found_to_have_a_dark_or_weak_lowest_exciton_with_no_bright_line_within_0.4_eV_(counted_as_no_if_its_brightness_isn't_calculated)": false}, "structure": {"cell": {"a": 10.991, "b": 10.99, "c": 14.999, "beta": 101.72}, "sites": [["K", "8f", 0.0412, 0.1966, 0.3819], ["K", "8f", 0.2089, 0.4506, 0.1195], ["In", "8f", 0.0992, 0.1827, 0.6549], ["In", "8f", 0.1497, 0.4309, 0.8479], ["S", "4e", 0, 0.4336, 0.25], ["S", "4e", 0, 0.9536, 0.25], ["S", "8f", 0.0443, 0.3146, 0.9494], ["S", "8f", 0.2008, 0.0627, 0.5522], ["S", "8f", 0.2387, 0.1959, 0.2447]], "relaxed_in": "r²SCAN+rVV10", "starting_structure": "a measured one from the Crystallography Open Database"}, "notes_on_the_results": {"notes": ["Band gap by G₀W₀: 3.91 eV, direct, at Γ. Other k-points, in another valley or along a flat band, lie so near an edge in energy that whether the gap is direct is too close to tell. Taken at face value, the valence band is 0.04 eV lower at a point near k = (0.25, 0.17, −0.5) than at Γ. Here k is in the reciprocal axes of the conventional cell.", "On r²SCAN's bands, all moved by one shift, the equation binds the lowest singlet exciton by 0.29 eV below the least direct gap, with an electronic permittivity of 3.68 in the random-phase approximation, after numerical corrections to the 0.31 and 0.29 eV that meshes of 64 and 147 k-points give. On G₀W₀'s own levels, by a run on a coarse mesh, that becomes 0.28 eV.", "The lowest singlet is bright.", "Optical gap: 3.63 eV, with a numerical error of about 0.06 eV.", "Spin–orbit coupling changes r²SCAN's gap by under 0.02 eV, which isn't included."], "on_the_method": {"uncertainty_of_the_calculation": {"optical gap": "0.06 eV"}}}, "run_times": {"this_calculation": ["G₀W₀@r²SCAN quasiparticle energies with their ground state, 2 runs (32 atoms): 33 s (1 k-point, 2,335 bands, 105 eV screening cutoff) and 60 s (4 k-points, 2,150 bands, 100 eV screening cutoff) on 16 vCPUs.", "G₀W₀@r²SCAN quasiparticle energies with their ground state, 3 runs (32 atoms): from 33 s (1 k-point, 4,437 bands, 165 eV screening cutoff) to 3.1 min (1 k-point, 8,612 bands, 260 eV screening cutoff) on 60 vCPUs (AMD EPYC), summing to 4.8 min.", "G₀W₀@r²SCAN quasiparticle energies with their ground state (32 atoms, 1 k-point, 2,150 bands, 100 eV screening cutoff): 65 s on 4 vCPUs (Intel Xeon).", "r²SCAN+rVV10 single point with band energies (32 atoms, 16 k-points, bands at 3 k-points): 7 s on 16 vCPUs (AMD EPYC).", "r²SCAN single point (32 atoms, 16 k-points): 29 s on 4 vCPUs (Intel Xeon).", "r²SCAN single point (32 atoms, 48 k-points): 11 s on 16 vCPUs (AMD EPYC).", "r²SCAN single point with band energies, 4 runs (32 atoms): from 7 s (16 k-points, bands at 5 k-points) to 42 s (48 k-points, bands at 53 k-points) on 16 vCPUs, summing to 93 s.", "r²SCAN DFPT permittivity and Born charges with their ground state (32 atoms, 30 k-points, 144-point k-mesh for the field's response in a reduced basis): 12 min on 16 vCPUs (AMD EPYC).", "BSE@r²SCAN singlet and triplet excitons with their ground state and RPA screening, 3 runs (32 atoms, 26 valence and 9 conduction bands, 712 empty bands in the screening, 50 eV screening cutoff): from 1.7 min (9 k-points) to 7.6 min (16 k-points) on 16 vCPUs, summing to 11 min.", "BSE@r²SCAN singlet and triplet excitons with their ground state and RPA screening, 2 runs (32 atoms, 26 valence and 9 conduction bands, 712 empty bands in the screening, 50 eV screening cutoff): 18 min (64 k-points) and 3.1 h (147 k-points) on 60 vCPUs (AMD EPYC).", "BSE@r²SCAN singlet and triplet excitons with their ground state and RPA screening (32 atoms, 9 k-points, 48 valence and 47 conduction bands, 2,324 empty bands in the screening, 110 eV screening cutoff): 8.4 min on 32 vCPUs (AMD EPYC).", "BSE@G₀W₀@r²SCAN singlet exciton with its quasiparticle energies and ground state (32 atoms, 9 k-points, 26 valence and 9 conduction bands, 2,014 empty bands in the screening, 100 eV screening cutoff): 21 min on 16 vCPUs (AMD EPYC).", "r²SCAN+SOC single point with band energies (32 atoms, 16 k-points, with a search for the band edges over many further k-points): 32 s on 16 vCPUs (AMD EPYC).", "Together these used 225 vCPU-hours."]}}